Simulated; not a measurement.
{"formula": "La2FeNi3As4", "space_group": "P-4m2", "property": "magnetic ground state among collinear orders", "method": {"name": "r²SCAN", "program": "dft", "known_error": "On metals of V to Ni other than oxides and halides in our tests, it told rightly whether a magnet has a net moment or is an antiferromagnet in 82 of 96, made strong magnets' net moments 14% too large on average, and gave moments to 13 of 22 that have no magnetic order. Its competing phases and elements may have used any of our builds. Put on one zero, their energies agreed within 0.13 meV per atom in nine of ten, but about one magnetic run in fifty ended in another state."}, "notes": ["The moments are spins alone, and a site's is that within a sphere whose radius is about 0.4 of its atom's shortest bond.", "r²SCAN puts the magnetic metals Cr, Fe and Co too low in energy beside many of their compounds, so one that has been made can seem unstable, most of all where that element is among its competing phases.", "Plain r²SCAN's moments in the antiferromagnetic metals that we tested were about right where the measured ones are large, but 1 to 2 μB too high where those are about 2 μB or less. Plain r²SCAN also gives moments, small or large, to many metals that have no magnetic order."], "caution": "Some of these results are doubtful; see the notes after them.", "values": {"magnetic_order": "antiferromagnetic", "kind_of_order_is_decided_in_this_method": true, "net_moment_μB_per_formula_unit": 0.0, "site_moments_μB": {"Fe": [2.69, -2.69]}, "list_of_orders": [{"order": "spins opposed in all of the Fe–Fe pairs at 4.26 Å and half at 9.55 Å", "energy_meV_per_magnetic_atom": -77}, {"order": "the ground state's order (spins opposed in all of the Fe–Fe pairs at 4.26 Å and all at 9.55 Å)", "energy_meV_per_magnetic_atom": -71}, {"order": "spins opposed in all of the Fe–Fe pairs at 4.26 Å and none at 9.55 Å", "energy_meV_per_magnetic_atom": -67}, {"order": "spins opposed in half of the Fe–Fe pairs at 4.26 Å and all at 9.55 Å", "energy_meV_per_magnetic_atom": -35}, {"order": "parallel spins", "energy_meV_per_magnetic_atom": 0}]}, "structure": {"cell": {"a": 4.252, "c": 9.567}, "sites": [["La", "2g", 0, 0.5, 0.2543], ["Fe", "1a", 0, 0, 0], ["Ni", "1b", 0.5, 0.5, 0], ["Ni", "2g", 0, 0.5, 0.612], ["As", "1c", 0.5, 0.5, 0.5], ["As", "1d", 0, 0, 0.5], ["As", "2g", 0, 0.5, 0.8692]], "relaxed_in": "r²SCAN", "starting_structure": "a calculated one from the Alexandria database"}, "ground_state": {"method": "r²SCAN", "program": "dft", "energy_above_hull_meV_per_atom": 36}, "notes_on_the_results": {"notes": ["By their coarse meshes of k-points, the list's energies can be several meV off.", "Spins are opposed in all of the Fe–Fe pairs at 4.25 Å and in none at 6.01 Å. The spins form alternating (111) layers, 2.9 Å apart.", "This is the lowest state found from eight collinear starts. The list's distances and energies, per Fe, are from rougher runs with fewer k-points, on the structure relaxed from parallel spins. With the two compared states relaxed and with the full k-points, this state lies 82 meV per Fe below parallel spins. The order that is lowest in the list ends 0.3 meV per Fe above this one. The list leaves out further states, from −25 up."]}}